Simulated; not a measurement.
{"material": "amorphous SiO₂/largely crystalline HfO₂ with an oxide layer of 75% Ti and 25% In", "family": "dipole layers between amorphous silica and largely crystalline hafnia", "design": {"dopant": "In", "codopant": "Ti", "share": 75}, "added_cations_1e14_per_cm2": {"In": 1.81, "Ti": 5.44}, "method": "Learned potentials made this structure. NEP89 quenched the two films, and PET-MAD relaxed them, and then, with every mass set to 25 u, melted the middle of the stack at 5000 K, held it at 3200 K for 4.5 ps, cooled it to 1400 K in 9 ps and then to 100 K, and relaxed it. r²SCAN at 500 eV (PAW, Γ point, dipole correction) then relaxed it for up to 12 steps, towards 0.12 eV/Å. Atoms tagged 0 stayed where the potentials put them, and those tagged 2 moved as one body. The undoped stacks' and crystalline oxides' values were calculated beforehand in the DFT code, with the same PAW files. A threshold shift is the vacuum step of a blank, which is the same stack with a layer of HfO₂, less this stack's.", "check_against_measurements": "This method missed its check: for six elements, differences between mean shifts were 0.32 V off, where 0.25 was allowed and predicting no change gives 0.44. That supports a large change's direction, and not its size. The other quantities are unchecked. No measured shift was compared for In. Measured with Ti alone, in other stacks: about +0.25 V for 1 nm of its oxide (Maeng et al., Applied Physics Letters 96, 082905, 2010).", "limits": "There is no silicon channel, gate metal or fixed charge, and the layer was put at the interface by hand. The potentials have no explicit long-range electrostatics. PET-MAD's energies favour large dipoles more than r²SCAN's do, so it probably exaggerates differences between layers. The slab's free faces can set its gap. The melt's height is fixed by an assumed volume for each oxide, which the added thickness mostly repeats.", "note": "This is one small glass. Its step scatters from glass to glass by 0.6 to 1.2 V, depending on the layer, so only the mean of many is a prediction. A state's shares are as the DFT code divides it among the atoms, and another division would give other shares.", "zero_of_the_shifts": "The blank only adds HfO₂ to HfO₂, which should shift nothing, yet its vacuum step lies 0.26 ± 0.05 V from that of the stack with no layer, for an unknown cause. So the zero of these shifts is unsure by about that much, and those from the blank were mostly more negative than the measured ones. This layer's mean shift is negative from the blank and positive from the stack with no layer, so the calculation doesn't show which way it moves a threshold.", "threshold_shift_of_all_cells_V": {"mean": -0.133, "standard_error": 0.06, "cells": 127, "mean_from_the_stack_with_no_layer": 0.128}, "r2SCAN": {"vacuum_step_hafnia_less_silica_eV": -1.767, "slab_gap_eV": 3.413, "highest_filled_state_shares": {"O": 0.95, "Si": 0.0, "Hf": 0.04, "Ti": 0.0, "In": 0.0}, "lowest_empty_state_shares": {"O": 0.25, "Si": 0.0, "Hf": 0.02, "Ti": 0.6, "In": 0.13}, "threshold_shift_V": 0.141, "largest_force_left_eV_per_angstrom": 0.116, "dopants": {"In": {"effective_coordination_number": 5.22, "oxygen_bond_angstrom": 2.166, "share_of_its_oxygens_on_Si": 0.09, "share_of_its_oxygens_on_Hf": 0.64}, "Ti": {"effective_coordination_number": 4.28, "oxygen_bond_angstrom": 1.868, "share_of_its_oxygens_on_Si": 0.33, "share_of_its_oxygens_on_Hf": 0.58}}, "Si_O_Si_bridges": 43, "oxygens_on_one_Si": 10, "O_O_bonds": 0}, "structure_from_the_learned_potentials": {"cell_angstrom": [10.5, 10.5, 29.0], "elements": "O Si O O O O O O O O O O O Si Si Si O O Si Si O O O O Si Si O Si Si O Si O Si O O O O Si O Si Si O O O Si O O O O O Si O O O O O O O Si O Si O Si O O Si Si Si Si O O O O Hf O O O Hf O O O Hf O O Hf O O Hf Hf O O Hf O O O O Hf O O O O Hf Hf O Hf O Hf Hf O Hf O O O Hf O O Hf O O Hf O O O Hf Hf O Hf O O O O Hf Hf O O Hf O O O O O Hf O O O Ti O O Ti Ti O O O Ti O O In O Ti O O O O O Ti O In", "tags": "10011000111011110011001000001110011011000111110101101001111000011100110012112122211122112221111112212122222121121222112122112111221221122111222111111111111111111111111", "positions_angstrom": [[5.116, 9.379, 13.601], [8.002, 7.991, 6.085], [7.133, 3.147, 7.456], [7.934, 6.583, 9.534], [3.942, 5.805, 15.114], [8.863, 3.274, 5.548], [6.727, 7.056, 5.698], [1.797, 2.548, 8.535], [1.108, 6.237, 10.653], [1.968, 8.823, 13.965], [2.93, 8.044, 9.819], [3.029, 1.208, 6.621], [0.098, 8.379, 16.447], [5.075, 10.424, 12.301], [9.813, 3.224, 11.931], [0.529, 8.772, 13.236], [7.755, 9.486, 5.423], [6.931, 1.698, 5.199], [4.823, 5.279, 11.596], [4.28, 2.653, 13.224], [6.109, 5.636, 7.831], [7.339, 0.576, 7.559], [0.017, 2.875, 10.5], [2.779, 5.827, 8.436], [5.842, 5.8, 6.244], [6.678, 1.872, 8.326], [9.803, 2.257, 8.004], [6.895, 0.259, 6.0], [4.326, 8.841, 9.545], [9.709, 9.219, 14.151], [0.663, 5.893, 12.195], [10.271, 7.116, 8.216], [10.006, 3.238, 6.685], [2.861, 2.992, 13.985], [4.651, 3.77, 12.126], [5.298, 10.439, 6.003], [5.992, 5.314, 10.482], [7.625, 1.457, 11.298], [10.113, 4.796, 7.131], [2.876, 5.554, 6.837], [8.895, 7.682, 8.874], [7.016, 1.922, 9.873], [8.239, 2.803, 11.957], [4.672, 9.71, 10.89], [9.238, 8.453, 15.482], [8.853, 0.455, 11.108], [8.03, 8.326, 7.669], [3.474, 5.619, 10.841], [1.516, 6.285, 6.252], [4.05, 1.161, 12.599], [10.078, 10.049, 10.62], [4.183, 9.732, 8.168], [6.521, 0.654, 12.153], [0.881, 2.665, 6.036], [4.234, 6.1, 6.113], [9.406, 8.751, 9.951], [1.805, 5.307, 13.228], [0.451, 0.438, 9.566], [2.524, 6.467, 9.895], [3.01, 3.944, 6.643], [10.464, 6.344, 6.792], [6.355, 4.455, 5.428], [4.367, 0.51, 7.206], [9.956, 4.819, 12.138], [0.507, 9.668, 11.88], [6.351, 6.328, 9.282], [2.219, 2.569, 6.955], [7.271, 3.165, 5.843], [0.397, 2.02, 9.192], [5.497, 7.718, 9.356], [9.401, 7.14, 5.786], [5.075, 1.674, 8.109], [4.348, 0.606, 15.856], [9.202, 10.148, 23.373], [7.879, 8.921, 16.25], [9.114, 2.343, 18.222], [5.702, 8.684, 21.98], [9.285, 5.859, 19.666], [2.202, 0.907, 21.793], [2.203, 3.432, 21.982], [7.452, 0.941, 23.749], [5.885, 9.609, 15.712], [9.025, 6.805, 15.31], [0.564, 10.073, 19.955], [7.451, 7.566, 22.27], [3.95, 6.192, 23.741], [0.438, 4.699, 19.925], [3.824, 3.333, 18.496], [2.202, 10.149, 23.375], [3.953, 9.0, 23.801], [9.2, 0.901, 21.79], [2.257, 0.645, 19.634], [4.0, 9.965, 19.666], [4.045, 7.301, 20.066], [2.213, 4.551, 18.155], [7.414, 7.267, 20.032], [5.722, 0.62, 19.659], [3.952, 0.942, 23.745], [2.202, 8.682, 21.982], [2.176, 2.01, 18.169], [5.703, 6.158, 21.788], [2.191, 5.891, 19.707], [3.952, 2.317, 22.274], [9.202, 3.427, 21.985], [5.702, 4.901, 23.37], [7.449, 3.751, 23.8], [3.95, 7.568, 22.271], [0.53, 3.326, 18.328], [7.451, 9.0, 23.796], [3.934, 8.409, 18.268], [9.279, 7.263, 18.179], [0.453, 3.748, 23.8], [7.392, 2.03, 20.111], [5.703, 10.15, 23.373], [9.204, 8.679, 21.982], [0.449, 6.19, 23.75], [7.636, 8.644, 18.427], [5.522, 6.876, 17.919], [9.205, 6.151, 21.789], [9.196, 0.842, 19.674], [2.196, 6.156, 21.791], [3.952, 3.751, 23.799], [1.31, 6.102, 15.769], [0.505, 8.657, 18.526], [0.451, 7.562, 22.275], [2.199, 9.771, 17.91], [5.688, 5.867, 19.721], [2.16, 7.294, 18.245], [0.452, 8.998, 23.801], [7.451, 6.192, 23.741], [1.043, 3.554, 15.801], [2.202, 4.9, 23.373], [7.451, 2.314, 22.275], [0.441, 7.305, 20.145], [3.987, 1.984, 20.117], [0.452, 2.314, 22.274], [5.702, 3.434, 21.979], [4.223, 3.514, 16.504], [5.634, 4.323, 18.469], [0.438, 2.072, 20.072], [5.704, 0.908, 21.792], [9.202, 4.899, 23.373], [0.45, 0.939, 23.745], [7.417, 10.021, 19.89], [5.493, 2.719, 14.262], [5.55, 2.042, 15.96], [5.824, 9.526, 17.873], [9.823, 4.904, 17.664], [1.181, 2.278, 14.533], [7.32, 3.217, 18.318], [7.042, 3.71, 16.551], [0.128, 7.258, 12.829], [9.269, 9.849, 18.29], [4.603, 7.392, 14.219], [5.015, 6.444, 12.714], [5.791, 1.887, 18.076], [5.557, 5.261, 16.41], [6.069, 7.366, 15.111], [10.215, 6.322, 16.55], [1.056, 0.767, 15.368], [6.855, 0.815, 15.683], [7.682, 4.686, 19.537], [0.053, 2.423, 13.118], [4.006, 8.511, 16.098], [2.308, 4.881, 14.936], [3.879, 4.78, 20.035], [2.477, 9.893, 15.702]]}, "structure_after_r2SCAN": {"cell_angstrom": [10.5, 10.5, 29.0], "elements": "O Si O O O O O O O O O O O Si Si Si O O Si Si O O O O Si Si O Si Si O Si O Si O O O O Si O Si Si O O O Si O O O O O Si O O O O O O O Si O Si O Si O O Si Si Si Si O O O O Hf O O O Hf O O O Hf O O Hf O O Hf Hf O O Hf O O O O Hf O O O O Hf Hf O Hf O Hf Hf O Hf O O O Hf O O Hf O O Hf O O O Hf Hf O Hf O O O O Hf Hf O O Hf O O O O O Hf O O O Ti O O Ti Ti O O O Ti O O In O Ti O O O O O Ti O In", "tags": "10011000111011110011001000001110011011000111110101101001111000011100110012112122211122112221111112212122222121121222112122112111221221122111222111111111111111111111111", "positions_angstrom": [[5.226, 9.339, 13.502], [8.002, 7.991, 6.085], [7.133, 3.147, 7.456], [7.922, 6.602, 9.551], [4.0, 5.873, 14.982], [8.863, 3.274, 5.548], [6.727, 7.056, 5.698], [1.797, 2.548, 8.535], [1.108, 6.178, 10.58], [2.075, 8.91, 13.818], [2.862, 8.1, 9.745], [3.029, 1.208, 6.621], [0.254, 8.513, 16.253], [5.116, 10.412, 12.233], [9.807, 3.25, 11.915], [0.643, 8.824, 13.093], [7.755, 9.486, 5.423], [6.931, 1.698, 5.199], [4.852, 5.255, 11.535], [4.283, 2.646, 13.128], [6.109, 5.636, 7.831], [7.339, 0.576, 7.559], [0.018, 2.866, 10.499], [2.779, 5.827, 8.436], [5.842, 5.8, 6.244], [6.678, 1.872, 8.326], [9.803, 2.257, 8.004], [6.895, 0.259, 6.0], [4.302, 8.826, 9.519], [9.813, 9.319, 13.964], [0.672, 5.889, 12.127], [10.271, 7.116, 8.216], [10.006, 3.238, 6.685], [2.902, 2.976, 13.955], [4.513, 3.74, 11.969], [5.298, 10.439, 6.003], [5.984, 5.225, 10.395], [7.668, 1.461, 11.281], [10.113, 4.796, 7.131], [2.876, 5.554, 6.837], [8.895, 7.682, 8.874], [7.047, 1.92, 9.864], [8.238, 2.816, 11.96], [4.677, 9.692, 10.852], [9.387, 8.571, 15.312], [8.916, 0.482, 11.111], [8.03, 8.326, 7.669], [3.535, 5.855, 10.897], [1.516, 6.285, 6.252], [4.077, 1.122, 12.575], [10.103, 10.063, 10.551], [4.183, 9.732, 8.168], [6.557, 0.636, 12.103], [0.881, 2.665, 6.036], [4.234, 6.1, 6.113], [9.384, 8.762, 9.946], [1.817, 5.258, 13.131], [0.446, 0.437, 9.477], [2.522, 6.512, 9.867], [3.01, 3.944, 6.643], [10.464, 6.344, 6.792], [6.355, 4.455, 5.428], [4.367, 0.51, 7.206], [9.931, 4.852, 12.105], [0.627, 9.69, 11.73], [6.349, 6.318, 9.272], [2.219, 2.569, 6.955], [7.271, 3.165, 5.843], [0.398, 2.027, 9.179], [5.457, 7.682, 9.363], [9.401, 7.14, 5.786], [5.075, 1.674, 8.109], [4.537, 0.682, 15.732], [9.41, 10.303, 23.173], [8.035, 9.029, 16.088], [9.327, 2.471, 18.028], [5.91, 8.84, 21.78], [9.485, 6.0, 19.486], [2.41, 1.062, 21.593], [2.411, 3.588, 21.781], [7.66, 1.096, 23.549], [6.05, 9.685, 15.556], [9.161, 6.924, 15.153], [0.761, 10.224, 19.764], [7.659, 7.721, 22.069], [4.158, 6.347, 23.54], [0.639, 4.847, 19.731], [3.988, 3.486, 18.308], [2.41, 10.305, 23.174], [4.161, 9.155, 23.6], [9.408, 1.057, 21.59], [2.461, 0.786, 19.438], [4.202, 10.11, 19.466], [4.238, 7.448, 19.89], [2.402, 4.702, 17.951], [7.604, 7.416, 19.837], [5.922, 0.761, 19.468], [4.16, 1.097, 23.544], [2.41, 8.838, 21.782], [2.37, 2.15, 17.983], [5.911, 6.314, 21.588], [2.376, 6.036, 19.511], [4.16, 2.472, 22.074], [9.41, 3.583, 21.784], [5.91, 5.056, 23.17], [7.657, 3.907, 23.599], [4.158, 7.723, 22.071], [0.717, 3.467, 18.114], [7.659, 9.155, 23.596], [4.123, 8.518, 18.1], [9.471, 7.41, 18.002], [0.661, 3.904, 23.599], [7.599, 2.187, 19.916], [5.911, 10.306, 23.173], [9.412, 8.834, 21.781], [0.657, 6.345, 23.549], [7.844, 8.797, 18.27], [5.627, 6.914, 17.746], [9.413, 6.306, 21.588], [9.404, 0.994, 19.48], [2.404, 6.311, 21.59], [4.161, 3.906, 23.599], [1.43, 6.22, 15.607], [0.7, 8.812, 18.338], [0.66, 7.718, 22.074], [2.395, 9.9, 17.729], [5.895, 5.96, 19.536], [2.34, 7.43, 18.05], [0.661, 9.154, 23.601], [7.659, 6.348, 23.541], [1.126, 3.635, 15.781], [2.41, 5.055, 23.172], [7.659, 2.47, 22.075], [0.634, 7.462, 19.951], [4.207, 2.127, 19.906], [0.66, 2.469, 22.073], [5.91, 3.589, 21.779], [4.46, 3.629, 16.35], [5.849, 4.353, 18.36], [0.644, 2.222, 19.878], [5.913, 1.063, 21.592], [9.41, 5.054, 23.173], [0.658, 1.094, 23.545], [7.619, 10.173, 19.715], [5.565, 2.792, 14.076], [5.753, 2.114, 15.768], [6.016, 9.594, 17.693], [9.958, 5.044, 17.513], [1.206, 2.336, 14.511], [7.517, 3.347, 18.127], [7.24, 3.818, 16.362], [0.239, 7.297, 12.744], [9.468, 10.001, 18.1], [4.79, 7.381, 14.105], [5.242, 6.323, 12.695], [6.087, 1.938, 17.84], [5.761, 5.368, 16.198], [6.246, 7.316, 15.031], [10.347, 6.448, 16.397], [1.162, 0.814, 15.313], [7.021, 0.879, 15.393], [7.881, 4.845, 19.359], [0.068, 2.477, 13.108], [4.18, 8.581, 15.927], [2.388, 4.946, 14.835], [4.063, 4.932, 19.835], [2.646, 9.962, 15.521]]}, "run_times": ["melt and quench of 2 cells with the learned potential PET-MAD, 64 runs (167 atoms): 2,274 to 6,223 s each on 4 vCPUs (AMD EPYC, Intel Xeon).", "r²SCAN relaxation, 128 runs (167 atoms): 106 to 886 s each on 16 vCPUs (AMD EPYC, Intel Xeon).", "HSE06 single point, 4 runs (167 atoms): 436 to 831 s each on 16 vCPUs (AMD EPYC, Intel Xeon)."]}